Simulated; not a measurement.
{"formula": "AlMoO(PO4)2", "space_group": "P4/ncc", "property": "Bader charges", "method": {"name": "r²SCAN+U (U = 2.7 eV on Mo), with Bader's analysis of the density", "program": "our DFT code", "known_error": "In our tests on over 100 crystals, our DFT code's and VASP's mean charges of an element differed by 0.01 e in the median, and by about 0.3 e at most, in perchlorates, where our DFT code's match a calculation with all the electrons."}, "notes": ["Sites are numbered by element in the order of the structure's list, and are given only where an element's atoms differ by 0.05 e or more.", "A Bader charge is not an oxidation state: in a salt it's usually smaller, and in an alloy it also counts how the atoms share the space.", "Our own script averages the atoms' charges, and gives any maximum of the density on a bond between two like atoms of a non-metal or metalloid to those atoms.", "The remaining notes are on the crystal's structure and ground state.", "The gap in r²SCAN+U may be too narrow, but a U on Mo or W can also open a gap in a crystal that is really a metal.", "r²SCAN+U can choose the wrong magnetic order, or give one to a crystal that really has none.", "A U can give moments to a compound with one d electron that really has none, as it does the metal SrVO₃, and VO₂, whose ions really pair."], "values": {"mean_charges_e": {"Al": 2.61, "Mo": 2.68, "P": 3.93, "O": -1.46}, "charges_of_unlike_sites_e": {"O1": -0.83, "O2": -1.45, "O3": -1.64}, "mean_basin_volumes_Å3": {"Al": 3.5, "Mo": 10.4, "P": 2.7, "O": 16.7}}, "structure": {"origin_choice": 2, "cell": {"a": 8.812, "c": 8.718}, "sites": [["Al", "4b", 0.75, 0.25, 0], ["Mo", "4c", 0.25, 0.25, 0.1708], ["P", "8f", 0.0651, 0.9349, 0.25], ["O", "4c", 0.25, 0.25, 0.4793], ["O", "16g", 0.085, 0.1067, 0.2265], ["O", "16g", 0.1178, 0.6512, 0.6084]], "relaxed_in": "r²SCAN+U (U = 2.7 eV on Mo)", "starting_structure": "a measured one from the Crystallography Open Database"}, "ground_state": {"method": "r²SCAN+U", "program": "our DFT code", "energy_above_hull_meV_per_atom": 0, "magnetic_order": "antiferromagnetic"}, "run_times": {"this_property": ["Our DFT code, r²SCAN+U single point with Bader charges (52 atoms, 54 k-points, spin-polarised): 2.2 min on 16 vCPUs (AMD EPYC)."]}}